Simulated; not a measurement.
{"material": "amorphous Zr₀.₆Mg₀.₄O₁.₆ on Si", "family": "amorphous insulators on silicon, germanium and other cubic channels", "design": {"channel": "Si", "host": "Zr", "guest": "Mg", "share": 0.4, "nitrogen": 0}, "what": "one periodic stack of amorphous Zr₀.₆Mg₀.₄O₁.₆ and Si(001), with two interfaces", "formula": "Mg18Zr27O88Si88", "method": "A stack is periodic, with two abrupt interfaces on Si(001), and has no native oxide, interlayer, hydrogen or fixed charge. The insulator has just enough extra anions to take the electrons of the faces' cut bonds. The insulator was melted and quenched between the faces by the learned potential PET-MAD, with every mass set to 25 u, under restraints that keep the channel whole, its back bonds free of anions, the anions apart and the film unpolarised. Then r²SCAN relaxed it for up to about eight steps at one k-point, with the channel's inner planes held, and lined up the two sides by the potentials at their atoms. The insulator's edges are medians over 6 cells of the glass alone, which PET-MAD quenched and r²SCAN relaxed. They are from PBE0 with 1/ε∞ of exact exchange, in one snapshot of PET-MAD's zero-point and 300 K vibrations. The channel's edges are HSE06's at r²SCAN's lattice, with the valence edge raised as spin–orbit coupling raises r²SCAN's. The code is our DFT code, but for the channel's lattice and spin–orbit shift and the glass's ε∞, which are VASP's.", "check_against_measurements": {"summary": "This method failed its check, against internal photoemission from one group on 12 channels and photoemission from seven groups on silicon. Between channels, a change in the insulator's conduction edge over the channel's valence edge was 0.68 eV off (root mean square), where 0.5 was allowed and predicting no change gives 0.70. A change of insulator was 0.69 eV off for electrons, against 0.64, and 0.87 for holes, against 0.92. Without silica, both were about twice as far off as predicting no change. Against internal photoemission, the conduction edges of insulators other than silica lay 0.5 eV too low on silicon, on average, and 0.5 eV too high on germanium. Barriers for holes were 0.7 eV too high on average, and Al₂O₃'s and HfO₂'s on silicon 0.9 to 2.3 eV too high. Nine of the alloy channels weren't compared, SiGe among them. The channel's gap, which the barrier for electrons subtracts, is unchecked, as are the density, the permittivity and the bonds.", "properties": {}}, "caveats": ["The potential feels no long-range field, and it sets where the ions near the interface end up, and so the interface's dipole. Melting eight pairs again in r²SCAN moved their mean barriers by up to 0.7 eV, and the standard errors leave that out.", "A stack has a gap if r²SCAN gives it over 0.3 eV at its one k-point. The others are averaged in, and the mean is unsound if they are the majority.", "By our own rule, a cell is partly crystallised if its cations' strongest Bragg peak is over half a perfect crystal's. Glassy ones have 0.15 to 0.4 of it, and some lie between.", "The hybrid's gaps of these glasses can miss those of real films by about 2 eV either way. Silica's is 9.9 eV against a measured 8.9 (Afanas'ev and Stesmans, 2000)."], "why_null": "On silicon, melts by this potential put the conduction edges of Al₂O₃, AlN and ZrO₂ 0.9 to 1.7 eV below those from internal photoemission, so such melts' barriers are left null where the cations are mostly Al or mostly Zr.", "against_photoemission": "This very pair wasn't compared. In the check's ZrO₂ on Si, the insulator's conduction edge over the channel's valence edge is 0.57 eV below the median of 3 series of measurements (whose values span 1.0 eV), and the barrier for holes is 0.30 eV above the median of 3 series of measurements (whose values span 0.6 eV). This design may miss by another amount.", "this_stack": {"electron_barrier_ev": null, "hole_barrier_ev": null, "r2scan_gap_at_one_k_point_ev": 1.214}, "mean_of_all_stacks": {"electron_barrier_ev": null, "hole_barrier_ev": null, "percent_with_a_gap": 100.0}, "partly_crystallised": false, "strongest_bragg_peak_of_the_cations": 0.235, "mean_atom_of_the_channel_faces": {"bonds_to_insulator_anions": 2.0, "bonds_to_insulator_cations": 0.125, "bonds_along_the_face": 0.0, "share_with_under_four_bonds": 0.0}, "largest_force_left_ev_angstrom": 0.065, "quench_ps": 14.4, "structure_from_learned_potential": {"lattice_angstrom": [[10.88, 0.0, 0.0], [0.0, 10.88, 0.0], [0.0, 0.0, 30.292]], "sites_fractional": [["Si", 0.9841, 0.9774, 0.449], ["Si", 0.2718, 0.2661, 0.4518], ["Si", 0.9849, 0.4748, 0.4431], ["Si", 0.2739, 0.7644, 0.4596], ["Si", 0.4892, 0.9676, 0.4546], ["Si", 0.7738, 0.2718, 0.4536], ["Si", 0.4702, 0.4817, 0.4528], ["Si", 0.7677, 0.7683, 0.4488], ["Si", 0.1288, 0.3638, 0.4028], ["Si", 0.3799, 0.1173, 0.4095], ["Si", 0.1335, 0.8699, 0.4088], ["Si", 0.367, 0.623, 0.4071], ["Si", 0.6233, 0.3757, 0.4096], ["Si", 0.8745, 0.1251, 0.4067], ["Si", 0.6234, 0.8709, 0.4039], ["Si", 0.8743, 0.624, 0.4038], ["Si", 0.9987, 0.2447, 0.359], ["Si", 0.2507, 0.0009, 0.3617], ["Si", 0.0046, 0.7496, 0.3607], ["Si", 0.2471, 0.4996, 0.3596], ["Si", 0.5018, 0.2466, 0.3624], ["Si", 0.748, 0.0009, 0.3603], ["Si", 0.4967, 0.7449, 0.3603], ["Si", 0.7448, 0.4994, 0.3606], ["Si", 0.125, 0.125, 0.3143], ["Si", 0.375, 0.375, 0.3143], ["Si", 0.125, 0.625, 0.3143], ["Si", 0.375, 0.875, 0.3143], ["Si", 0.625, 0.125, 0.3143], ["Si", 0.875, 0.375, 0.3143], ["Si", 0.625, 0.625, 0.3143], ["Si", 0.875, 0.875, 0.3143], ["Si", 0.0, 0.0, 0.2694], ["Si", 0.25, 0.25, 0.2694], ["Si", 0.0, 0.5, 0.2694], ["Si", 0.25, 0.75, 0.2694], ["Si", 0.5, 0.0, 0.2694], ["Si", 0.75, 0.25, 0.2694], ["Si", 0.5, 0.5, 0.2694], ["Si", 0.75, 0.75, 0.2694], ["Si", 0.125, 0.375, 0.2245], ["Si", 0.375, 0.125, 0.2245], ["Si", 0.125, 0.875, 0.2245], ["Si", 0.375, 0.625, 0.2245], ["Si", 0.625, 0.375, 0.2245], ["Si", 0.875, 0.125, 0.2245], ["Si", 0.625, 0.875, 0.2245], ["Si", 0.875, 0.625, 0.2245], ["Si", 0.0, 0.25, 0.1796], ["Si", 0.25, 0.0, 0.1796], ["Si", 0.0, 0.75, 0.1796], ["Si", 0.25, 0.5, 0.1796], ["Si", 0.5, 0.25, 0.1796], ["Si", 0.75, 0.0, 0.1796], ["Si", 0.5, 0.75, 0.1796], ["Si", 0.75, 0.5, 0.1796], ["Si", 0.125, 0.125, 0.1347], ["Si", 0.375, 0.375, 0.1347], ["Si", 0.125, 0.625, 0.1347], ["Si", 0.375, 0.875, 0.1347], ["Si", 0.625, 0.125, 0.1347], ["Si", 0.875, 0.375, 0.1347], ["Si", 0.625, 0.625, 0.1347], ["Si", 0.875, 0.875, 0.1347], ["Si", 0.9968, 0.0048, 0.0891], ["Si", 0.2464, 0.256, 0.0877], ["Si", 0.0011, 0.5034, 0.0888], ["Si", 0.2508, 0.7514, 0.0903], ["Si", 0.4974, 0.0063, 0.0917], ["Si", 0.7457, 0.2539, 0.0896], ["Si", 0.5008, 0.4998, 0.0886], ["Si", 0.7542, 0.7507, 0.0885], ["Si", 0.1222, 0.3816, 0.0404], ["Si", 0.3815, 0.136, 0.0455], ["Si", 0.1314, 0.8855, 0.0468], ["Si", 0.3787, 0.6287, 0.0447], ["Si", 0.6269, 0.3798, 0.042], ["Si", 0.8744, 0.1362, 0.0439], ["Si", 0.6283, 0.887, 0.0485], ["Si", 0.891, 0.6387, 0.0421], ["Si", 0.9717, 0.2798, 0.9951], ["Si", 0.2728, 0.996, 0.0028], ["Si", 0.038, 0.7554, 0.9956], ["Si", 0.2332, 0.5306, 0.9988], ["Si", 0.5165, 0.2381, 0.9955], ["Si", 0.7246, 0.0319, 0.0024], ["Si", 0.4842, 0.7853, 0.0061], ["Si", 0.7763, 0.4944, 0.003], ["O", 0.3721, 0.8826, 0.9903], ["O", 0.0036, 0.1561, 0.8161], ["O", 0.7165, 0.2955, 0.8084], ["O", 0.6725, 0.8296, 0.7593], ["O", 0.2383, 0.4945, 0.7727], ["O", 0.8677, 0.8798, 0.4641], ["O", 0.6759, 0.5023, 0.6284], ["Mg", 0.8891, 0.1365, 0.5961], ["Zr", 0.669, 0.008, 0.8982], ["O", 0.0426, 0.844, 0.6678], ["Zr", 0.2276, 0.6181, 0.8992], ["O", 0.1928, 0.1502, 0.6995], ["Mg", 0.8209, 0.4536, 0.74], ["O", 0.0454, 0.6488, 0.9051], ["O", 0.2, 0.4967, 0.5736], ["O", 0.9765, 0.1696, 0.6523], ["Mg", 0.5476, 0.7168, 0.5228], ["O", 0.06, 0.5415, 0.482], ["O", 0.7066, 0.5753, 0.9663], ["Zr", 0.9316, 0.7043, 0.6875], ["Zr", 0.7371, 0.7919, 0.8237], ["Mg", 0.1718, 0.5852, 0.6327], ["Zr", 0.0718, 0.6115, 0.5419], ["Zr", 0.4005, 0.0797, 0.6154], ["O", 0.9012, 0.5135, 0.5586], ["O", 0.7225, 0.0203, 0.67], ["O", 0.3537, 0.698, 0.7402], ["Zr", 0.6863, 0.4753, 0.8264], ["O", 0.4005, 0.8478, 0.4723], ["O", 0.7847, 0.6215, 0.7162], ["O", 0.3667, 0.377, 0.4689], ["O", 0.4452, 0.0124, 0.6849], ["O", 0.2371, 0.9126, 0.7347], ["O", 0.1419, 0.7296, 0.5923], ["Mg", 0.4054, 0.865, 0.9226], ["Zr", 0.0945, 0.0188, 0.6624], ["Mg", 0.9641, 0.0189, 0.9483], ["Zr", 0.6269, 0.6427, 0.9133], ["Mg", 0.6338, 0.9947, 0.7313], ["O", 0.4861, 0.0207, 0.904], ["O", 0.9873, 0.5674, 0.6497], ["O", 0.9403, 0.758, 0.5474], ["O", 0.0081, 0.3923, 0.8688], ["O", 0.5461, 0.1738, 0.5889], ["O", 0.7814, 0.6051, 0.8705], ["Zr", 0.1883, 0.7446, 0.774], ["Zr", 0.1393, 0.1186, 0.5472], ["O", 0.9196, 0.7788, 0.8381], ["Mg", 0.3019, 0.3504, 0.6195], ["O", 0.9935, 0.0386, 0.7241], ["O", 0.2771, 0.483, 0.9502], ["O", 0.1428, 0.6653, 0.8333], ["O", 0.2163, 0.4336, 0.6709], ["Zr", 0.0695, 0.8433, 0.8745], ["Zr", 0.302, 0.821, 0.5817], ["Mg", 0.8686, 0.3405, 0.5369], ["O", 0.7796, 0.2934, 0.6021], ["O", 0.767, 0.9991, 0.5719], ["O", 0.5045, 0.5447, 0.6923], ["O", 0.2926, 0.9892, 0.5567], ["Zr", 0.0598, 0.218, 0.8803], ["O", 0.4877, 0.9105, 0.605], ["O", 0.3305, 0.6864, 0.6487], ["O", 0.4661, 0.3534, 0.8362], ["Zr", 0.3018, 0.3499, 0.8088], ["O", 0.6555, 0.8152, 0.8847], ["Zr", 0.3364, 0.5065, 0.7166], ["O", 0.2143, 0.2079, 0.4957], ["O", 0.6141, 0.6496, 0.8089], ["O", 0.776, 0.1526, 0.8853], ["Zr", 0.3792, 0.1666, 0.7206], ["O", 0.2397, 0.0529, 0.9556], ["Mg", 0.6448, 0.1121, 0.5389], ["O", 0.926, 0.3279, 0.716], ["Zr", 0.8119, 0.1446, 0.819], ["Zr", 0.8332, 0.169, 0.6988], ["Mg", 0.8912, 0.9238, 0.5301], ["O", 0.8716, 0.3887, 0.9835], ["O", 0.4243, 0.2446, 0.6586], ["O", 0.2422, 0.188, 0.6005], ["O", 0.0086, 0.8446, 0.9541], ["O", 0.4082, 0.3484, 0.7451], ["O", 0.7117, 0.7181, 0.4951], ["Zr", 0.124, 0.0524, 0.7691], ["Zr", 0.9634, 0.57, 0.8503], ["O", 0.2214, 0.7239, 0.5082], ["Zr", 0.6132, 0.6545, 0.7367], ["O", 0.5229, 0.1254, 0.7563], ["O", 0.2578, 0.1808, 0.7809], ["O", 0.0307, 0.9983, 0.5937], ["O", 0.0071, 0.2044, 0.9499], ["Mg", 0.5967, 0.293, 0.7553], ["O", 0.4514, 0.2756, 0.9478], ["O", 0.677, 0.2821, 0.6915], ["O", 0.6202, 0.1305, 0.9835], ["O", 0.9937, 0.2247, 0.554], ["O", 0.8284, 0.7886, 0.6373], ["O", 0.7223, 0.98, 0.8328], ["O", 0.2628, 0.9318, 0.6402], ["O", 0.7724, 0.1011, 0.7554], ["O", 0.0264, 0.0126, 0.499], ["Mg", 0.3505, 0.138, 0.9157], ["O", 0.8834, 0.3779, 0.467], ["O", 0.051, 0.6919, 0.7403], ["O", 0.2393, 0.2292, 0.8746], ["O", 0.6414, 0.4703, 0.7593], ["O", 0.0299, 0.0191, 0.889], ["O", 0.6102, 0.4603, 0.8908], ["O", 0.2757, 0.4701, 0.863], ["Mg", 0.8524, 0.4648, 0.62], ["O", 0.7809, 0.9802, 0.9556], ["Zr", 0.4314, 0.4209, 0.8989], ["Mg", 0.3702, 0.5147, 0.5465], ["Mg", 0.9909, 0.8243, 0.605], ["Zr", 0.5264, 0.621, 0.6259], ["O", 0.561, 0.015, 0.4966], ["O", 0.5603, 0.7711, 0.6767], ["Mg", 0.0829, 0.3008, 0.6859], ["Zr", 0.3682, 0.8386, 0.6884], ["O", 0.4528, 0.4458, 0.6026], ["O", 0.2505, 0.8037, 0.8973], ["O", 0.6456, 0.7217, 0.5831], ["O", 0.5386, 0.7694, 0.9567], ["O", 0.1466, 0.6508, 0.9843], ["O", 0.8612, 0.5078, 0.7997], ["O", 0.4191, 0.6812, 0.5674], ["Mg", 0.7914, 0.6604, 0.5515], ["Zr", 0.6046, 0.3232, 0.6304], ["O", 0.7402, 0.2337, 0.5041], ["Zr", 0.6792, 0.8932, 0.6229], ["O", 0.1352, 0.9048, 0.8119], ["O", 0.4368, 0.6112, 0.9047], ["O", 0.498, 0.5491, 0.4996]]}, "structure_after_r2scan": {"lattice_angstrom": [[10.88, 0.0, 0.0], [0.0, 10.88, 0.0], [0.0, 0.0, 30.292]], "sites_fractional": [["Si", 0.9802, 0.9766, 0.447], ["Si", 0.2699, 0.2658, 0.4499], ["Si", 0.9843, 0.4753, 0.4417], ["Si", 0.2715, 0.7657, 0.4576], ["Si", 0.4883, 0.9664, 0.4524], ["Si", 0.7733, 0.2721, 0.4516], ["Si", 0.4687, 0.4814, 0.4516], ["Si", 0.7652, 0.7676, 0.4473], ["Si", 0.1275, 0.3642, 0.4018], ["Si", 0.3784, 0.1169, 0.4088], ["Si", 0.1313, 0.8704, 0.4078], ["Si", 0.3652, 0.6225, 0.4066], ["Si", 0.6225, 0.3762, 0.4089], ["Si", 0.8731, 0.1252, 0.4055], ["Si", 0.6223, 0.87, 0.4026], ["Si", 0.8732, 0.6241, 0.4033], ["Si", 0.9982, 0.2445, 0.3583], ["Si", 0.25, 0.0007, 0.3609], ["Si", 0.0037, 0.7492, 0.3601], ["Si", 0.2466, 0.4991, 0.3589], ["Si", 0.5008, 0.2463, 0.3618], ["Si", 0.7475, 0.0, 0.3594], ["Si", 0.4953, 0.744, 0.3596], ["Si", 0.7447, 0.499, 0.3599], ["Si", 0.125, 0.125, 0.3143], ["Si", 0.375, 0.375, 0.3143], ["Si", 0.125, 0.625, 0.3143], ["Si", 0.375, 0.875, 0.3143], ["Si", 0.625, 0.125, 0.3143], ["Si", 0.875, 0.375, 0.3143], ["Si", 0.625, 0.625, 0.3143], ["Si", 0.875, 0.875, 0.3143], ["Si", 0.0, 0.0, 0.2694], ["Si", 0.25, 0.25, 0.2694], ["Si", 0.0, 0.5, 0.2694], ["Si", 0.25, 0.75, 0.2694], ["Si", 0.5, 0.0, 0.2694], ["Si", 0.75, 0.25, 0.2694], ["Si", 0.5, 0.5, 0.2694], ["Si", 0.75, 0.75, 0.2694], ["Si", 0.125, 0.375, 0.2245], ["Si", 0.375, 0.125, 0.2245], ["Si", 0.125, 0.875, 0.2245], ["Si", 0.375, 0.625, 0.2245], ["Si", 0.625, 0.375, 0.2245], ["Si", 0.875, 0.125, 0.2245], ["Si", 0.625, 0.875, 0.2245], ["Si", 0.875, 0.625, 0.2245], ["Si", 0.0, 0.25, 0.1796], ["Si", 0.25, 0.0, 0.1796], ["Si", 0.0, 0.75, 0.1796], ["Si", 0.25, 0.5, 0.1796], ["Si", 0.5, 0.25, 0.1796], ["Si", 0.75, 0.0, 0.1796], ["Si", 0.5, 0.75, 0.1796], ["Si", 0.75, 0.5, 0.1796], ["Si", 0.125, 0.125, 0.1347], ["Si", 0.375, 0.375, 0.1347], ["Si", 0.125, 0.625, 0.1347], ["Si", 0.375, 0.875, 0.1347], ["Si", 0.625, 0.125, 0.1347], ["Si", 0.875, 0.375, 0.1347], ["Si", 0.625, 0.625, 0.1347], ["Si", 0.875, 0.875, 0.1347], ["Si", 0.9971, 0.0033, 0.089], ["Si", 0.2467, 0.2544, 0.0875], ["Si", 0.0014, 0.5021, 0.0882], ["Si", 0.2513, 0.7493, 0.0901], ["Si", 0.4987, 0.0043, 0.0911], ["Si", 0.7456, 0.2523, 0.0893], ["Si", 0.5012, 0.4983, 0.0885], ["Si", 0.7546, 0.7492, 0.0882], ["Si", 0.1204, 0.3769, 0.0393], ["Si", 0.3791, 0.132, 0.0448], ["Si", 0.1285, 0.8808, 0.0466], ["Si", 0.3762, 0.6229, 0.0438], ["Si", 0.6248, 0.3761, 0.0413], ["Si", 0.8725, 0.1316, 0.0433], ["Si", 0.6268, 0.882, 0.0471], ["Si", 0.8884, 0.6344, 0.0411], ["Si", 0.9686, 0.275, 0.9941], ["Si", 0.2702, 0.9893, 0.0028], ["Si", 0.0365, 0.7496, 0.9953], ["Si", 0.23, 0.5253, 0.9972], ["Si", 0.5146, 0.233, 0.995], ["Si", 0.7222, 0.0275, 0.001], ["Si", 0.481, 0.7789, 0.0053], ["Si", 0.7747, 0.4884, 0.0021], ["O", 0.3683, 0.8755, 0.9898], ["O", 0.0004, 0.1468, 0.815], ["O", 0.7139, 0.2884, 0.8047], ["O", 0.6638, 0.8231, 0.7578], ["O", 0.2431, 0.5063, 0.7684], ["O", 0.8643, 0.8798, 0.4627], ["O", 0.6723, 0.4957, 0.6246], ["Mg", 0.885, 0.1312, 0.5941], ["Zr", 0.6626, 0.0, 0.897], ["O", 0.0331, 0.8422, 0.666], ["Zr", 0.2213, 0.6091, 0.8965], ["O", 0.1903, 0.1429, 0.6962], ["Mg", 0.8171, 0.449, 0.7388], ["O", 0.0397, 0.6421, 0.9039], ["O", 0.1946, 0.4907, 0.5713], ["O", 0.9715, 0.1603, 0.6503], ["Mg", 0.5436, 0.7152, 0.5223], ["O", 0.0616, 0.5431, 0.48], ["O", 0.7039, 0.5678, 0.965], ["Zr", 0.9268, 0.6983, 0.686], ["Zr", 0.7303, 0.7843, 0.8224], ["Mg", 0.1652, 0.5763, 0.6312], ["Zr", 0.0658, 0.605, 0.5409], ["Zr", 0.3974, 0.0729, 0.6122], ["O", 0.8975, 0.5089, 0.5568], ["O", 0.7178, 0.0134, 0.6681], ["O", 0.368, 0.6981, 0.74], ["Zr", 0.6776, 0.4654, 0.825], ["O", 0.3984, 0.8478, 0.4699], ["O", 0.7798, 0.6195, 0.7154], ["O", 0.366, 0.3755, 0.4668], ["O", 0.4339, 0.0064, 0.6802], ["O", 0.2342, 0.904, 0.7319], ["O", 0.1389, 0.723, 0.5907], ["Mg", 0.3966, 0.8572, 0.9218], ["Zr", 0.0928, 0.0125, 0.6593], ["Mg", 0.9634, 0.0116, 0.948], ["Zr", 0.6204, 0.6326, 0.9126], ["Mg", 0.6317, 0.9894, 0.7309], ["O", 0.4801, 0.0112, 0.9034], ["O", 0.9814, 0.563, 0.6473], ["O", 0.937, 0.7533, 0.5453], ["O", 0.0045, 0.382, 0.8674], ["O", 0.5413, 0.1706, 0.5859], ["O", 0.7737, 0.5932, 0.8697], ["Zr", 0.1907, 0.7291, 0.7731], ["Zr", 0.1347, 0.118, 0.5445], ["O", 0.9116, 0.7707, 0.8372], ["Mg", 0.297, 0.343, 0.6176], ["O", 0.9931, 0.0347, 0.7228], ["O", 0.2702, 0.4761, 0.948], ["O", 0.1315, 0.6535, 0.8314], ["O", 0.2095, 0.423, 0.6685], ["Zr", 0.0625, 0.8345, 0.8726], ["Zr", 0.292, 0.8205, 0.574], ["Mg", 0.8622, 0.3362, 0.5356], ["O", 0.7753, 0.2874, 0.5996], ["O", 0.7637, 0.994, 0.5702], ["O", 0.5086, 0.5352, 0.6896], ["O", 0.2877, 0.9892, 0.5514], ["Zr", 0.0609, 0.2097, 0.8794], ["O", 0.486, 0.91, 0.5983], ["O", 0.3182, 0.6593, 0.6553], ["O", 0.4654, 0.3551, 0.8311], ["Zr", 0.302, 0.3538, 0.8028], ["O", 0.6507, 0.8057, 0.8833], ["Zr", 0.3341, 0.5129, 0.7099], ["O", 0.2106, 0.2103, 0.4941], ["O", 0.6078, 0.6417, 0.8078], ["O", 0.7631, 0.1473, 0.8826], ["Zr", 0.3741, 0.1642, 0.717], ["O", 0.2349, 0.0421, 0.9549], ["Mg", 0.6428, 0.108, 0.5369], ["O", 0.92, 0.3226, 0.713], ["Zr", 0.8081, 0.1374, 0.8176], ["Zr", 0.8299, 0.1606, 0.6973], ["Mg", 0.8928, 0.9217, 0.5295], ["O", 0.8693, 0.3836, 0.9812], ["O", 0.4217, 0.2388, 0.6554], ["O", 0.236, 0.1802, 0.5993], ["O", 0.0059, 0.8368, 0.9532], ["O", 0.4011, 0.3468, 0.7401], ["O", 0.7075, 0.7159, 0.4933], ["Zr", 0.1219, 0.044, 0.7679], ["Zr", 0.9543, 0.5586, 0.8506], ["O", 0.2199, 0.7297, 0.5073], ["Zr", 0.6048, 0.6486, 0.7362], ["O", 0.5178, 0.1207, 0.7522], ["O", 0.2511, 0.1818, 0.778], ["O", 0.0268, 0.9917, 0.5902], ["O", 0.0048, 0.1987, 0.9488], ["Mg", 0.5909, 0.2892, 0.752], ["O", 0.4485, 0.2697, 0.947], ["O", 0.6733, 0.2729, 0.6888], ["O", 0.6174, 0.1255, 0.9821], ["O", 0.9887, 0.2222, 0.5524], ["O", 0.8228, 0.7808, 0.6349], ["O", 0.7176, 0.9717, 0.8314], ["O", 0.2575, 0.9171, 0.635], ["O", 0.771, 0.0914, 0.7539], ["O", 0.0244, 0.012, 0.4969], ["Mg", 0.3475, 0.1305, 0.9168], ["O", 0.8825, 0.3781, 0.4654], ["O", 0.0596, 0.6831, 0.7352], ["O", 0.2399, 0.2232, 0.8756], ["O", 0.6366, 0.4652, 0.7574], ["O", 0.0236, 0.0104, 0.8876], ["O", 0.6029, 0.45, 0.89], ["O", 0.2708, 0.4627, 0.859], ["Mg", 0.8485, 0.4586, 0.6183], ["O", 0.7778, 0.9763, 0.9538], ["Zr", 0.4238, 0.4111, 0.8964], ["Mg", 0.3654, 0.5113, 0.5456], ["Mg", 0.9867, 0.8177, 0.6035], ["Zr", 0.5251, 0.6132, 0.6242], ["O", 0.5603, 0.0112, 0.4947], ["O", 0.5517, 0.7665, 0.6714], ["Mg", 0.0794, 0.2933, 0.6843], ["Zr", 0.3608, 0.831, 0.6863], ["O", 0.4475, 0.4403, 0.6007], ["O", 0.2455, 0.794, 0.8942], ["O", 0.641, 0.7159, 0.5808], ["O", 0.5306, 0.7587, 0.9553], ["O", 0.1449, 0.6463, 0.9828], ["O", 0.8551, 0.5004, 0.7987], ["O", 0.4118, 0.6778, 0.5679], ["Mg", 0.7875, 0.6565, 0.5496], ["Zr", 0.5997, 0.3162, 0.628], ["O", 0.7372, 0.2315, 0.5017], ["Zr", 0.6738, 0.8868, 0.6207], ["O", 0.1316, 0.8922, 0.8095], ["O", 0.4297, 0.6, 0.9023], ["O", 0.4941, 0.5482, 0.4989]]}, "definitions": "The barrier for holes is the channel's valence edge less the insulator's, and that for electrons is the insulator's conduction edge less the channel's. By our own rule, the glass's valence edge passes over one filled level for every 20 anions, which in oxides usually puts it 0.2 to 0.7 eV under the highest, and with nitrogen can put it further. Its conduction edge passes over up to as many empty levels that are spread over fewer than ten atoms.", "run_times": ["r²SCAN and HSE06 on the channel's crystal in our DFT code (8 atoms): 26 s on 16 vCPUs (Intel Xeon).", "melt, quench and vibrations of the glass with PET-MAD, 6 runs (104 atoms): 2,075 to 2,590 s each on 4 vCPUs (AMD EPYC).", "r²SCAN relaxation of the glass in our DFT code, 6 runs (104 atoms): 105 to 315 s each on 16 vCPUs (AMD EPYC, Intel Xeon).", "levels of the glass in our DFT code, once with HSE06 and twice with dielectric-dependent PBE0, 6 runs (104 atoms): 206 to 474 s each on 16 vCPUs (AMD EPYC, Intel Xeon).", "melt and quench of the insulator on the channel with PET-MAD, 10 runs (221 atoms): 810 to 1,587 s each on 16 vCPUs (AMD EPYC, Intel Xeon).", "r²SCAN relaxation of the stack in our DFT code, 10 runs (221 atoms): 81 to 308 s each on 16 vCPUs (AMD EPYC, Intel Xeon)."]}